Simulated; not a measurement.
{"formula": "InSnS2", "space_group": "P-1", "property": "orbital make-up of the electronic states", "method": {"name": "r²SCAN+rVV10, with Löwdin's projections of the states", "program": "our DFT code", "known_error": "In our tests on 61 crystals, our DFT code and VASP agreed within 0.05 eV on a centre and 1 point on a share nine times in ten, but another choice of orbitals often changes a share by 10 to 60% of itself, and typically moves a centre by 0.1 eV, or by 0.3 for an early metal's d and 0.7 for a metal's p."}, "notes": ["Our DFT code projects the states on free atoms' orbitals, made orthogonal by Löwdin's method, and our own script averages over energy, so counts and shares are approximate.", "A shell's centre is the mean energy of the middle 80% of its filled states, over all its element's atoms, and its marks are the means around their 10% and 90% points. Its count includes its share of the bonds, so a formally empty shell has one too.", "Energies are from the valence-band top, and states are counted down to −17 eV. A shell may have gaps between its marks, so its centre is a mean and needn't be a level. Weight in a distant band can pull a mark far out, and the centre too.", "The shares of the highest filled and the lowest empty state are means over any states that are degenerate with them. Those within 0.3 eV can differ, since a flatter band nearby can outweigh that state.", "The rest of the states lies in shells that aren't named, such as most elements' outer s, or in no orbital, as between the atoms.", "These states are calculated without spin–orbit coupling, which would split In 5p and Sn 5p."], "caution": "The crystal's structure or ground state is in some doubt; see the notes after the results.", "structure": {"cell": {"a": 7.125, "b": 9.137, "c": 14.756, "alpha": 72.52, "beta": 70.9, "gamma": 65.81}, "sites": [["In", "2i", -0.0049, 0.3183, 0.3744], ["In", "2i", 0.298, 0.549, 0.1181], ["In", "2i", 0.4153, 0.9566, 0.1148], ["In", "2i", 0.4158, 0.2215, 0.3841], ["Sn", "2i", 0.039, 0.1067, 0.6236], ["Sn", "2i", 0.2513, 0.9244, 0.8804], ["Sn", "2i", 0.1117, 0.6355, 0.8761], ["Sn", "2i", 0.462, 0.6776, 0.3862], ["S", "2i", 0.1174, 0.1028, 0.2503], ["S", "2i", 0.0684, 0.4599, 0.7804], ["S", "2i", 0.1334, 0.8621, 0.0949], ["S", "2i", 0.2693, 0.8451, 0.5398], ["S", "2i", 0.2546, 0.4738, 0.5143], ["S", "2i", 0.3491, 0.3744, 0.0042], ["S", "2i", 0.5093, 0.4411, 0.244], ["S", "2i", 0.3584, 0.0449, 0.6856]], "relaxed_in": "r²SCAN+rVV10", "starting_structure": "a calculated one from the Alexandria database"}, "values": {"filled_shells": {"In 5s": {"electrons_per_atom": 1.1, "centre_eV": -5.61, "lower_mark_eV": -10.9, "upper_mark_eV": -1.5}, "In 5p": {"electrons_per_atom": 1.5, "centre_eV": null, "lower_mark_eV": null, "upper_mark_eV": -1.5}, "Sn 5s": {"electrons_per_atom": 1.7, "centre_eV": -5.91, "lower_mark_eV": -9.7, "upper_mark_eV": -0.9}, "Sn 5p": {"electrons_per_atom": 1.8, "centre_eV": null, "lower_mark_eV": null, "upper_mark_eV": -1.3}, "S 3p": {"electrons_per_atom": 4.6, "centre_eV": -3.17, "lower_mark_eV": -6.2, "upper_mark_eV": -1.3}}, "shares_within_0.3_eV_of_the_valence_band_top_percent": {"S 3p": 47, "Sn 5s": 25, "Sn 5p": 11, "In 5s": 8, "In 5p": 5, "the rest": 3}, "shares_within_0.3_eV_of_the_conduction_band_bottom_percent": {"Sn 5p": 36, "S 3p": 19, "In 5s": 17, "In 5p": 14, "Sn 5s": 7, "the rest": 7}, "shares_of_the_highest_filled_state_percent": {"S 3p": 50, "Sn 5s": 26, "Sn 5p": 10, "In 5s": 8, "In 5p": 4, "the rest": 3}, "shares_of_the_lowest_empty_state_percent": {"Sn 5p": 35, "In 5s": 19, "S 3p": 18, "In 5p": 13, "Sn 5s": 8, "the rest": 7}}, "ground_state": {"method": "r²SCAN+rVV10", "program": "our DFT code", "energy_above_hull_meV_per_atom": 122, "magnetic_order": "none"}, "notes_on_the_results": {"notes": ["Part of In 5p lies far down, among the s bands, which pull its lower mark down to −13.4 eV, and can pull its centre too, which comes out at −5.63 eV, so neither is given as a value.", "Part of Sn 5p lies far down, among the s bands, which pull its lower mark down to −12.1 eV, and can pull its centre too, which comes out at −4.21 eV, so neither is given as a value.", "The remaining notes are on the crystal's structure and ground state.", "The crystal's relaxation moved far from the starting structure.", "At its size, the gap in r²SCAN+rVV10 is typically 20 to 40% too narrow, by our tests, and can be under half the real one."]}, "run_times": {"this_property": ["Our DFT code, r²SCAN+rVV10 single point with density of states (32 atoms, 60 k-points, 252-point k-mesh for the density of states): 3.0 min on 16 vCPUs (AMD EPYC)."]}}